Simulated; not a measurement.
{"title": "Sc (adatom) + In (top layer) → Sc (top layer) + In (adatom), on InN(11-20), with its path", "sort": "an adatom's exchange into the top layer", "process": "epitaxy on InN from the vapour, or its doping, pretreatment or contamination", "equation": "Sc (adatom) + In (top layer) → Sc (top layer) + In (adatom)", "surface": "InN(11-20): the unreconstructed a-plane. It is clean. Before the step it holds one adatom, in the lowest place that was found outside the top layer. The displaced atom ends wherever the lowest path that was found leaves it, which needn't be its own lowest place.", "series": [{"series": "an adatom's exchange into the top layer, as the dopant changes (its sublattice: cation sites; crystal: InN; face: (11-20); cover: none)", "what_changes": "the dopant", "here": "Sc"}, {"series": "an adatom's exchange into the top layer, as the crystal changes (dopant: Sc; its sublattice: cation sites; face: (11-20); cover: none)", "what_changes": "the crystal", "here": "InN"}, {"series": "an adatom's exchange into the top layer, as the face changes (dopant: Sc; its sublattice: cation sites; crystal: InN; cover: none)", "what_changes": "the face", "here": "(11-20)"}], "method": {"slab": "The slab has 5 atomic layers, and was built at the bulk's r²SCAN+rVV10 lattice constants. Its lowest layer is held, as is the underside's ending of H. The top's reconstruction and cover were chosen, and weren't tested against others. For this record DFT relaxed all but the 32 held atoms of the slab's 97 (In₄₀ScN₄₀H₁₆), in a periodic cell of 12.25 by 11.41 Å at 90° (1.40 nm²) that is 22.5 Å high.", "dft": "Plane-wave PAW DFT in our DFT code, with a cutoff of 510 eV (around which the plane waves fade out), a 2×2 mesh of k-points shifted from Γ by 0.5 and 0.5 of a step, Gaussian smearing of 0.02 eV and a dipole correction. Structures were converged on r²SCAN+rVV10's own forces, to 0.03 eV/Å unless a doubt says otherwise, by our optimiser, in which a learned potential only chooses the next point. Each energy is then a single point with a search for lower electronic states, magnetic ones included. The values in HSE06-D3(BJ), rev-vdW-DF2 and RPBE are such single points on r²SCAN+rVV10's structures, and not those methods' own minima or saddles. RPBE has no dispersion term, so can put a state that dispersion binds, as it does a large adsorbed molecule, far too high.", "search": "Paths were searched with the potential PET-MAD (PET-MAD-S 1.6, learned from r²SCAN without spin), with D3(BJ) added. It relaxed 32 chains of images to 8 given ends, and found 29 paths, repeats included. One of the lowest paths was then tried in DFT. Each saddle has a negative curvature in DFT, and was followed down on both sides. A lower path, or another reaction altogether, may exist.", "zero_point_terms": "They are harmonic, from the vibrations of 5 atoms at and around the reacting bonds, with all the others held. Each is for r²SCAN+rVV10's own states, and needn't suit a method whose value is between others.", "warnings": "The optimiser's points go through the program's interface for dynamics, which can warn of a trajectory's energy whenever the search jumps to an unrelated structure. A real change of electronic state at a given structure shows against its single point, and is then listed as a doubt."}, "known_errors": ["This sort of step hasn't been checked against measurements. Where 17 of our saddles' energies from the gas were set against experiments, mostly for small molecules on silicon and metals, r²SCAN+rVV10 was off by 0.38 eV on average (70% of their mean size), and too low in 16. On the same structures the error was 0.30 eV (55%) in rev-vdW-DF2, 0.28 eV (51%) in RPBE.", "In 94 random steps of this kind, a second search with two to four times the tries found a path more than 0.1 eV lower, or one with no barrier, in 6, where barriers averaged 1.0 eV. Six slower ones hadn't ended, and neither search can find a mechanism that wasn't among its routes.", "On our structures, mostly of non-metals, VASP's single points repeated 133 of r²SCAN+rVV10's barriers to 0.008 eV on average (1% of their mean size), and 159 reaction energies to 0.012 eV (1%). A finer k-mesh moved such values by under 0.01 eV on average (under 1%), and by 0.17 eV at most.", "Energies are electronic ones, extrapolated to no smearing, with no zero-point, thermal or entropy terms and no spin–orbit coupling. They hold for this slab and coverage, and the slab's size wasn't varied for this case."], "reacting_bonds": {"site_and_mechanism": "the Sc adatom takes a top In atom's place, and pushes it out onto the surface"}, "outcome": "Two saddles were found on the path.", "values": [{"quantity": "barrier", "definition": "The energy of saddle 2 less that of intermediate 1. It's the path's largest rise from a minimum to a later saddle. In rev-vdW-DF2 and RPBE, another of the path's saddles or minima gives a larger value, which is the one given.", "eV": {"r²SCAN+rVV10": 0.05, "HSE06-D3(BJ)": 0.08, "rev-vdW-DF2": 0.03, "RPBE": 0.06}, "agreement": "The slab's 3 methods with dispersion span 0.05 eV.", "zero_point_term_to_add_eV": {"r²SCAN+rVV10": -0.01}}, {"quantity": "reverse barrier", "definition": "The energy of saddle 1 less that of the path's end. It's the largest such rise on the way back from the path's end.", "eV": {"r²SCAN+rVV10": 3.53, "HSE06-D3(BJ)": 3.6, "rev-vdW-DF2": 3.38, "RPBE": 3.37}, "agreement": "The slab's 3 methods with dispersion span 0.22 eV, or 6% of r²SCAN+rVV10's value.", "zero_point_term_to_add_eV": {"r²SCAN+rVV10": -0.02}}, {"quantity": "reaction energy", "definition": "The energy of the path's end less that of the surface before the step. It's negative where the step releases energy. The product is the minimum in which this path ends, and may not be the lowest.", "eV": {"r²SCAN+rVV10": -3.49, "HSE06-D3(BJ)": -3.55, "rev-vdW-DF2": -3.34, "RPBE": -3.31}, "agreement": "The slab's 3 methods with dispersion agree on the sign, and span 0.21 eV, or 6% of r²SCAN+rVV10's value. RPBE, without dispersion, has the same sign as r²SCAN+rVV10.", "zero_point_term_to_add_eV": {"r²SCAN+rVV10": 0.01}}], "rate_constants": {"about": "log₁₀ of rates in s⁻¹ over one saddle at one site, by harmonic transition-state theory. Each takes its method's energies, and r²SCAN+rVV10's quantum vibrations of the atoms that the zero-point terms cover, with those under 50 cm⁻¹ raised to that. The spread is that of the methods with dispersion. It isn't the whole error, since tunnelling, other paths, anharmonic motion and the other atoms' entropy are left out. None is given where a barrier is too low for the theory, or from a molecule that the method binds by under 3kT. They haven't been checked against measurements, and aren't rates of growth or etching.", "tables": [{"of": "From intermediate 1 over saddle 2. In RPBE another saddle or minimum gives a larger rise, so there the step is probably slower.", "rates": [{"celsius": 400, "log10_per_second": {"r²SCAN+rVV10": 12.2, "HSE06-D3(BJ)": 12.0, "rev-vdW-DF2": null, "RPBE": null}}, {"celsius": 550, "log10_per_second": {"r²SCAN+rVV10": 12.3, "HSE06-D3(BJ)": 12.1, "rev-vdW-DF2": null, "RPBE": null}}, {"celsius": 700, "log10_per_second": {"r²SCAN+rVV10": 12.3, "HSE06-D3(BJ)": 12.2, "rev-vdW-DF2": null, "RPBE": null}}]}, {"of": "Backwards from the path's end over saddle 1.", "rates": [{"celsius": 400, "log10_per_second": {"r²SCAN+rVV10": -13.6, "HSE06-D3(BJ)": -14.1, "rev-vdW-DF2": -12.4, "RPBE": -12.4}, "spread_in_decades": 1.7}, {"celsius": 550, "log10_per_second": {"r²SCAN+rVV10": -8.7, "HSE06-D3(BJ)": -9.2, "rev-vdW-DF2": -7.8, "RPBE": -7.8}, "spread_in_decades": 1.4}, {"celsius": 700, "log10_per_second": {"r²SCAN+rVV10": -5.4, "HSE06-D3(BJ)": -5.8, "rev-vdW-DF2": -4.6, "RPBE": -4.6}, "spread_in_decades": 1.2}]}]}, "notes": ["HSE06-D3(BJ)'s values are less sure, since the program warned of intermediate 1 and saddle 2 (gap may close)."], "states": {"about": "All of these are r²SCAN+rVV10's, unless a key names another method. An atom's number is its place in the cell, and a bonded neighbour is any atom within about 1.3 times the sum of the covalent radii, which at a saddle can be a mere contact. Energies count from the surface before the step, with any arriving gas far away. An imaginary wavenumber is from DFT's curvature along a direction that the optimiser's model gave, so its size is a lower limit. Atoms' moments are Hirshfeld's. A slab's gap and edges are those of the whole thin slab at its k-points, surface states and underside included, so they aren't the material's own. Those points omit Γ, so they can overstate even the slab's gap, and serve only to compare states. The dipole is the whole cell's, and is positive where its positive end is on top.", "in_order": [{"state": "the surface before the step", "is": "a minimum", "energy_eV": 0.0, "bonded_neighbours_Å": {"In5": "N4 2.13, N19 2.16, N7 2.49, Sc97 2.79", "Sc97": "N7 1.84, In5 2.79, In10 2.96"}, "bader_charges_e": {"In5": 0.83, "Sc97": 1.23}, "moments_muB": {"cell": 1.0, "Sc97": 0.41, "In10": 0.26}, "gap_eV": {"r²SCAN+rVV10": 0.75, "HSE06-D3(BJ)": 1.13}, "band_edges_from_the_vacuum_eV": {"r²SCAN+rVV10": {"highest_filled": -3.94, "lowest_empty": -3.19}, "HSE06-D3(BJ)": {"highest_filled": -4.07, "lowest_empty": -2.94}}, "dipole_e_Å": 1.1}, {"state": "the path's start", "is": "a minimum", "energy_eV": 0.0}, {"state": "saddle 1", "is": "a saddle", "energy_eV": 0.04, "imaginary_wavenumber_per_cm": 87, "bonded_neighbours_Å": {"In5": "N4 2.13, N19 2.19, N7 2.51, Sc97 2.80", "Sc97": "N7 1.85, In5 2.80, In10 3.24"}, "bader_charges_e": {"In5": 0.8, "Sc97": 1.15}, "moments_muB": {"cell": 1.0, "Sc97": 0.56, "In10": 0.16}, "gap_eV": {"r²SCAN+rVV10": 0.56, "HSE06-D3(BJ)": 0.85}, "dipole_e_Å": 1.01}, {"state": "intermediate 1", "is": "a minimum", "energy_eV": -1.67, "bonded_neighbours_Å": {"In5": "N4 2.08, N7 2.62", "Sc97": "N7 2.01, N19 2.07, N3 2.45, N23 2.50"}, "bader_charges_e": {"In5": 0.54, "Sc97": 1.81}, "moments_muB": {"cell": 0.72}, "gap_eV": {"r²SCAN+rVV10": 0.02, "HSE06-D3(BJ)": 0.14}, "dipole_e_Å": 0.54, "other_bonds_since_the_reactants": "N3–Sc97, N19–Sc97 and N23–Sc97 formed, and In5–N19 and In10–Sc97 parted"}, {"state": "saddle 2", "is": "a saddle", "energy_eV": -1.61, "imaginary_wavenumber_per_cm": 33, "bonded_neighbours_Å": {"In5": "N4 2.06, Sc97 3.00, In2 3.33, In10 3.52", "Sc97": "N7 1.98, N19 2.02, N3 2.48, In5 3.00"}, "bader_charges_e": {"In5": 0.5, "Sc97": 1.82}, "moments_muB": {"cell": 0.97}, "gap_eV": {"r²SCAN+rVV10": 0.05, "HSE06-D3(BJ)": 0.16}, "dipole_e_Å": 0.64, "other_bonds_since_the_reactants": "N3–Sc97 and N19–Sc97 formed, and In5–N19 and In10–Sc97 parted"}, {"state": "the path's end", "is": "a minimum", "energy_eV": -3.49, "bonded_neighbours_Å": {"In5": "N4 2.26, In10 3.07, In6 3.08, In22 3.20", "Sc97": "N7 1.94, N19 2.07, N4 2.10"}, "bader_charges_e": {"In5": 0.44, "Sc97": 1.86}, "moments_muB": {"cell": 1.0, "In5": 0.26, "In10": 0.17, "In6": 0.16}, "gap_eV": {"r²SCAN+rVV10": 0.6, "HSE06-D3(BJ)": 0.92}, "dipole_e_Å": 0.7, "other_bonds_since_the_reactants": "N4–Sc97, In5–In6, In5–In10 and N19–Sc97 formed, and In5–N7, In5–N19 and In5–Sc97 parted"}]}, "structures": {"about": "Positions in Å of the reacting groups and the atoms that hold them, with the vacuum along +z. The slab is periodic in its plane, so two bonded atoms may be printed a cell apart. The minima and saddles are r²SCAN+rVV10's.", "the path's start": "In2 6.99 0.15 14.31; N3 1.05 2.22 14.55; N4 7.10 2.19 14.51; In5 5.05 2.72 14.65; In6 -0.86 3.02 14.32; N7 5.00 5.20 14.55; In10 7.18 5.83 14.55; N19 4.09 2.19 12.79; In22 8.13 2.89 12.81; Sc97 5.02 4.93 16.36", "saddle 1": "In2 6.98 0.16 14.32; N3 1.05 2.22 14.56; N4 7.10 2.20 14.51; In5 5.05 2.73 14.70; In6 -0.86 3.02 14.32; N7 5.01 5.23 14.50; In10 7.09 5.84 14.46; N19 4.10 2.20 12.80; In22 8.13 2.88 12.81; Sc97 4.55 5.00 16.27", "saddle 2": "In2 7.01 0.18 14.36; N3 1.41 2.35 14.52; N4 7.50 2.15 14.70; In5 6.26 2.86 16.19; In6 -0.66 3.02 14.36; N7 4.95 4.75 14.49; In10 6.79 5.78 14.29; N19 4.02 2.27 12.77; In22 8.25 2.90 12.87; Sc97 3.76 3.17 14.56", "the path's end": "In2 7.01 0.17 14.29; N3 1.04 2.22 14.55; N4 7.14 2.26 14.51; In5 8.57 3.45 15.80; In6 -0.94 2.96 14.50; N7 5.16 4.82 14.39; In10 7.04 5.78 14.52; N19 4.12 2.23 12.81; In22 8.18 2.91 12.67; Sc97 5.13 2.88 14.50"}, "run_times": ["relaxations with the learned potential PET-MAD and D3(BJ), 5 runs (97 atoms): 30 to 129 s each on 8 vCPUs (AMD EPYC, Intel Xeon).", "r²SCAN+rVV10 relaxation in our DFT code, with the learned potential PET-MAD choosing the steps, 3 runs (97 atoms): 469 to 473 s each on 16 vCPUs (AMD EPYC, Intel Xeon).", "r²SCAN+rVV10 single point in our DFT code, with a search for lower electronic states, 8 runs (97 atoms): 159 to 975 s each on 16 vCPUs (AMD EPYC, Intel Xeon).", "search for the step's paths with the learned potential PET-MAD and D3(BJ) (97 atoms): 3,904 s on 16 vCPUs (AMD EPYC).", "r²SCAN+rVV10 search for saddles and their ends in our DFT code, with the learned potential PET-MAD choosing the steps (97 atoms): 5,077 s on 16 vCPUs (AMD EPYC).", "rev-vdW-DF2 single point in our DFT code, with a search for lower electronic states (97 atoms): 218 s on 16 vCPUs (AMD EPYC).", "RPBE single point in our DFT code, with a search for lower electronic states (97 atoms): 86 s on 16 vCPUs (AMD EPYC).", "HSE06-D3(BJ) single point in our DFT code, with a search for lower electronic states (97 atoms): 575 s on 32 vCPUs (Intel Xeon).", "rev-vdW-DF2 single points on 4 structures in our DFT code, with a search for lower electronic states (97 atoms): 446 s on 16 vCPUs (AMD EPYC).", "RPBE single points on 4 structures in our DFT code, with a search for lower electronic states (97 atoms): 336 s on 16 vCPUs (AMD EPYC).", "HSE06-D3(BJ) single points on 4 structures in our DFT code, with a search for lower electronic states (97 atoms): 3,480 s on 32 vCPUs (Intel Xeon).", "r²SCAN+rVV10 force constants by finite differences in our DFT code, 5 runs (97 atoms): 769 to 2,536 s each on 16 vCPUs (AMD EPYC, Intel Xeon)."]}